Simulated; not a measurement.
{"fragment": "Al(C2H5)3", "formula": "AlC6H15", "covered_by": "C2H5*, 5 in the cell, or 4.7 a nm²", "face": "RuAl(100)", "about": "Part of a network of reactions for the thermal atomic layer deposition of RuAl on itself. The slab was cut from the crystal at rev-vdW-DF2's lattice (a = 2.993 Å), and is 8.8 Å thick, with its lowest 57% of atoms held and Al outermost. In rev-vdW-DF2 it had the lowest surface energy of 8 endings of 5 low-index faces that aren't polar, each in its smallest cell, at chemical potentials midway between those of the film's equilibria with its two neighbouring solids. In rev-vdW-DF2's tests of this slab with Cl, CO and an adatom, a finer k-mesh than the energies' moved an energy of adsorption by up to 0.02 eV (0.9%), a wider cell (where the site was the same) by 0.02 eV (0.9%), and more held layers by 0.02 eV (1.2%), where the percentages are of those energies' mean size.", "method": "Plane-wave PAW DFT in our DFT code. rev-vdW-DF2 made the structures and vibrations, from starts that learned potentials proposed, and r²SCAN+rVV10, optB88-vdW and RPBE are single points on those structures. optB88-vdW is close kin to rev-vdW-DF2, so their agreement shows little. RPBE has no dispersion, so it binds large fragments too weakly, to the slab and to each other. A star marks what is adsorbed. Energies are electronic, with no zero-point energy unless they say so. PET-MAD ran with D3 dispersion. The slab is Al48Ru36, with its lowest 48 atoms held, in a cell of 1.07 nm² by 30 Å, with a dipole correction. Its k-mesh is 2×2 shifted for structures and 3×3 for energies, which are extrapolated from a Gaussian smearing of 0.2 eV. Each energy had a search for lower electronic states. rev-vdW-DF2's also tested for a magnet, and the other methods have spin only where it found one. In a bond or a structure the slab's atoms are marked (s) and the layer's (l), and z is from the slab's highest atom under the layer alone. Atoms count as bonded within 1.22 times the sum of their covalent radii plus 0.1 Å, and hollows of different stacking aren't told apart. Wavenumbers are with the slab held still, so by the reduced mass the stretch of a bond to one of its atoms is too low, by up to about half where that atom is much the lighter. The layer is held still too, so the stretch of a heavy atom's bond to one of its light atoms can be several times too low. The layer's copies are spectators, and whatever the equation names is added to them. Every structure has that same count, which stay whole on the slab but are arranged anew, and its energy is taken against the layer alone, as its own search arranged it, which needn't be the lowest way. What is added can squeeze the spectators into the rest of a small cell, which can cost more than on a wide face at this coverage. Only a metal atom that is added, bare or in a complex, may bond to spectators, and not if one of its ligands is their like. Any other bond to one counts as another species, and so as another step. Whether such a layer would form, or last at a process's temperature, isn't tested here.", "the_layer_alone_in_rev-vdW-DF2": {"copies_by_their_bonds": {"C to 1 Al": 5}}, "known_errors": ["Against 9 binding energies of H, O and small molecules on Ru, Rh and Ir, derived from measurements, the mean absolute error was 0.33 eV (29% of the mean size) in rev-vdW-DF2, 0.49 (43%) in r²SCAN+rVV10, 0.33 (29%) in optB88-vdW and 0.29 (25%) in RPBE. In rev-vdW-DF2, all of them were too strong. RPBE's error is mostly that of NH₃ and two alkanes, which it binds too weakly or not at all. In rev-vdW-DF2, 7 differences between them of over 0.2 eV (0.61 on average) were 25% off, and 100% had the right sign. So rev-vdW-DF2 missed our pass mark (0.2 eV and 25%, with differences under 50% off and 85% right in sign). Trends between faces are barely tested. No measured case had a halogen, a precursor or a large ligand, or was on Mo or a compound.", "In all 26 whole reactions that were checked against tabulated enthalpies (of metal halides, carbonyls and RuO₄), all four methods put the way from the gaseous precursor to the film too far uphill, by a mean 1.6 to 1.9 eV a molecule (47% to 57% of the mean size). Their spread doesn't show this error, and how it's shared among the steps is unknown.", "That check is of clean faces. Among spectators only two values were checked, water's binding among O on Ru and CO's barrier to burning among O on Rh (with 0.44 of a layer, against the measured 0.5), and the mean absolute error was 0.18 eV (20% of the mean size) in rev-vdW-DF2, 0.33 (37%) in r²SCAN+rVV10, 0.18 (21%) in optB88-vdW and 0.27 (30%) in RPBE. These are too few for a pass.", "A lower arrangement may exist. A fragment that is no step's reactant has seldom had such a start.", "Of 161 random states and tops on covered faces, a search twice as long from another seed found one lower by over 0.1 eV for 29 (18%), by 1.12 eV at most, and only a higher one for 25. It found one for 1 of the 2 that had none.", "In 14 random cases with no spin in the narrower cells, VASP's r²SCAN+rVV10 gave the saddles' heights over their two ends within 0.008 eV of this program's on average (1.0% of their mean size), and 0.04 eV at worst."], "search": "The learned potential PET-MAD relaxed 56 starts, and then 96 changes to the lowest. The starts brought the free molecule down onto the layer or into a hole in it, or took its poses from the clean face, so a lower form may lie behind a barrier. Some were set aside, as it bonded to a spectator (3 starts). Another learned potential relaxed the lowest again. DFT relaxed 5 of the proposed structures.", "reaction": "Al(C2H5)3(g) → Al(C2H5)3*", "its_energy_eV": {"covered": {"rev-vdW-DF2": -0.68, "r²SCAN+rVV10": -0.74, "optB88-vdW": -0.93, "RPBE": 0.52, "range": "1.45 eV, 202% of their mean size (0.25 eV without RPBE)", "signs": "differ, but only by RPBE's"}, "clean": {"rev-vdW-DF2": -1.69, "r²SCAN+rVV10": -1.89, "optB88-vdW": -1.69, "RPBE": -0.3}}, "rise_from_the_clean_face_eV": {"rev-vdW-DF2": 1.0, "r²SCAN+rVV10": 1.15, "optB88-vdW": 0.76, "RPBE": 0.82, "range": "0.39 eV, 42% of their mean size (0.39 eV without RPBE)", "signs": "agree"}, "entrance": "PET-MAD pressed the molecule through the layer onto the slab and lifted it off in several ways, and DFT relaxed only the highest point of the lowest one or two, with the height of its centre held and springs that keep its bonds from stretching far, which can raise it. A point whose layer then moved by over 0.8 Å is passed over, so the easiest way in may be lower. It lay 6.2 Å from the slab, and at 0.49 eV against the free molecule in rev-vdW-DF2. It was still 1.5 Å above the layer there, so that energy probably comes from bending the molecule or rearranging the layer, which weren't told apart. It may be a real cost of getting ready to bind, or may be the search's. The layer moved by up to 0.3 Å in that relaxation, so a point further in may lie higher.", "in_rev-vdW-DF2": {"bonded": "it lies clear of the slab", "bonded_on_the_clean_face": "Al to 4 Al and 1 Ru; C to 1 Al (×2)", "bonds_to_the_slab_Å": "none, and the nearest contact is 3.27 Å", "own_bonds_Å": {"Al1–C2": 1.98, "C2–C5": 1.54, "Al1–C9": 1.98, "C9–C12": 1.54, "Al1–C16": 1.99, "C16–C19": 1.54}, "bader_charge_e": -0.02, "bader_charges_e": {"Al1": 2.22, "C2": -0.66, "C5": 0.04, "C9": -0.66, "C12": 0.03, "C16": -0.67, "C19": 0.04}, "work_function_eV": {"the_layer_alone": 4.18, "with_it": 4.45}, "wavenumbers_cm-1": "37 46 54 56 76 79 91 98 101 107 113 155 185 194 213 251 296 314 462 517 534 607 627 638 887 890 910 928 937 939 983 992 995 1176 1179 1183 1212 1212 1218 1352 1364 1368 1391 1395 1397 1440 1441 1443 1451 1453 1456 2876 2886 2888 2893 2916 2919 2924 2934 2950 2963 2964 2969 2980 2981 2987", "to_the_nearest_spectators_Å": ["H18–H(l) 2.17", "H10–H(l) 2.26", "H15–H(l) 2.37"], "structure_Å": "Al1 0.00 0.00 5.00; C2 1.60 -1.09 5.42; H3 1.88 -0.85 6.46; H4 2.46 -0.72 4.82; C5 1.47 -2.61 5.26; H6 1.21 -2.90 4.23; H7 0.67 -3.02 5.91; H8 2.40 -3.15 5.52; C9 -1.79 -0.82 4.76; H10 -1.72 -1.90 4.57; H11 -2.25 -0.74 5.77; C12 -2.73 -0.16 3.74; H13 -2.37 -0.30 2.71; H14 -3.76 -0.56 3.78; H15 -2.80 0.93 3.91; C16 0.00 1.95 5.39; H17 -0.85 2.08 6.10; H18 -0.32 2.52 4.50; C19 1.26 2.57 5.99; H20 1.13 3.64 6.24; H21 1.57 2.05 6.92; H22 2.13 2.51 5.31; H(l) -0.22 2.96 2.38; H(l) -0.92 -2.06 2.47; H(l) -3.13 2.62 2.28"}, "notes": ["Al(C2H5)3* is bound differently on the clean face (Al to 4 Al and 1 Ru; C to 1 Al (×2)), so the two faces' values are of unlike states."], "run_times": ["a search for a fragment's layers with the learned potential PET-MAD (168 atoms): 5,379 s on 16 vCPUs (AMD EPYC).", "anneals by molecular dynamics, and relaxations with a learned potential, and not DFT (119 atoms): 112 s on one shared H100.", "relaxations with a learned potential, and not DFT, 2 runs (119 to 141 atoms): 1 to 2 s each on one shared H100.", "rev-vdW-DF2 relaxation of a slab in our DFT code, 10 runs (119 to 141 atoms): 65 to 1,044 s each on 16 vCPUs (AMD EPYC, Intel Xeon).", "rev-vdW-DF2 single point on a slab in our DFT code, with a search for lower electronic states, 7 runs (119 to 141 atoms): 37 to 1,080 s each on 16 vCPUs (AMD EPYC, Intel Xeon).", "a search for a fragment's poses with the learned potential PET-MAD (106 atoms): 1,202 s on 16 vCPUs (AMD EPYC).", "a search for a fragment's poses among spectators with the learned potential PET-MAD (141 atoms): 2,548 s on 16 vCPUs (Intel Xeon).", "r²SCAN+rVV10 single point on a slab in our DFT code, with a search for lower electronic states, 4 runs (119 to 141 atoms): 140 to 562 s each on 16 vCPUs (AMD EPYC, Intel Xeon).", "optB88-vdW single point on a slab in our DFT code, with a search for lower electronic states, 4 runs (119 to 141 atoms): 66 to 446 s each on 16 vCPUs (AMD EPYC, Intel Xeon).", "RPBE single point on a slab in our DFT code, with a search for lower electronic states, 4 runs (119 to 141 atoms): 39 to 192 s each on 16 vCPUs (AMD EPYC, Intel Xeon).", "rev-vdW-DF2 force constants of an adsorbate by finite differences in our DFT code, 4 runs (141 atoms): 726 to 1,481 s each on 16 vCPUs (AMD EPYC, Intel Xeon).", "rev-vdW-DF2 relaxation with a molecule's height held in our DFT code, with the learned potential PET-MAD choosing the steps, 2 runs (141 atoms): 78 to 135 s each on 16 vCPUs (AMD EPYC, Intel Xeon)."]}